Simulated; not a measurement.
{"formula": "Mg5Te4S", "space_group": "P3m1", "property": "band gap under pressure", "method": {"name": "r²SCAN+rVV10, from cells of slightly less and more volume with the shape and atoms relaxed, at 0 K", "program": "dft", "known_error": "In our tests of r²SCAN on nine mostly stiff crystals without moments, the gap's dE/d ln V was on average 1.0 eV from the measured one and its dE/dP 7 meV per GPa, though a soft crystal's error per GPa can be many times that."}, "notes": ["The slopes leave out spin–orbit coupling, which can change them.", "The remaining notes are on the crystal's structure and ground state.", "The gap in r²SCAN+rVV10 is typically 20 to 30% too narrow, by our tests.", "With spin–orbit coupling a gap in r²SCAN+rVV10 is usually too narrow, so it needn't be nearer the real one than the gap without."], "caution": "Some of these results are doubtful; see the notes after them.", "structure": {"cell": {"a": 4.452, "c": 36.175}, "sites": [["Mg", "1a", 0, 0, 0], ["Mg", "1a", 0, 0, 0.1863], ["Mg", "1a", 0, 0, 0.3727], ["Mg", "1a", 0, 0, 0.5818], ["Mg", "1a", 0, 0, 0.791], ["Mg", "1b", "1/3", "2/3", 0.0814], ["Mg", "1b", "1/3", "2/3", 0.2677], ["Mg", "1b", "1/3", "2/3", 0.4772], ["Mg", "1b", "1/3", "2/3", 0.6864], ["Mg", "1b", "1/3", "2/3", 0.8956], ["Te", "1a", 0, 0, 0.1091], ["Te", "1a", 0, 0, 0.2955], ["Te", "1a", 0, 0, 0.5046], ["Te", "1a", 0, 0, 0.7137], ["Te", "1a", 0, 0, 0.9228], ["Te", "1b", "1/3", "2/3", 0.4], ["Te", "1b", "1/3", "2/3", 0.6092], ["Te", "1b", "1/3", "2/3", 0.8183], ["S", "1b", "1/3", "2/3", 0.0144], ["S", "1b", "1/3", "2/3", 0.2007]], "relaxed_in": "r²SCAN+rVV10", "starting_structure": "a calculated one from the Alexandria database"}, "values": {"gap_slope_with_pressure_meV_per_GPa": -9.9, "gap_slope_with_log_volume_eV": 0.41, "least_direct_gap_slope_with_log_volume_eV": 0.41, "hydrostatic_bulk_modulus_GPa": 40.9}, "ground_state": {"method": "r²SCAN+rVV10", "program": "dft", "energy_above_hull_meV_per_atom": 50, "band_gap_eV": 2.16, "band_gap_with_spin_orbit_eV": 1.9, "magnetic_order": "none"}, "notes_on_the_results": {"notes": ["With 2% less and more volume (steps of 0.02 in ln V), and the shape and atoms relaxed, the pressure changes by +0.85 and −0.78 GPa, which is a bulk modulus of 40.9 GPa. Each 1% of volume changes a by 0.35% and c by 0.31%.", "The r²SCAN+rVV10 gap changes by −9 meV when squeezed and by +7 meV when stretched, so dE/d ln V is 0.41 eV and dE/dP is −9.9 meV per GPa.", "The gap stays direct, so the least direct gap has nearly the same slope.", "A slope of under 1 eV in the volume is within the method's error, so even its sign is unsure."]}, "run_times": {"this_property": ["r²SCAN+rVV10 relaxation in a fixed cell, 5 runs (20 atoms, 81 k-points): from 16 s (1 step) to 35 s (5 steps) on 16 vCPUs (AMD EPYC), summing to 1.9 min.", "r²SCAN+rVV10 single point with band energies, 3 runs (20 atoms, 25 k-points, bands at 20 k-points): 11 to 13 s each on 16 vCPUs (AMD EPYC), summing to 37 s.", "Together these used 40 vCPU-minutes."]}}